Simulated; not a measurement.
{"formula": "NbCrP", "space_group": "Pnma", "property": "magnetic moments under pressure", "method": {"name": "r²SCAN, from cells of slightly less and more volume with the shape and atoms relaxed, at 0 K", "program": "dft", "known_error": "In our tests of r²SCAN on three strongly magnetic metals, the net moment's fall with pressure was within 12% of the measured one in two of them, but three times too small in YFe₂, and in 29 crystals whose d ln m/d ln V was 1 or more, another meta-GGA found no magnetic order in half, and typically differed by a factor of two in the rest."}, "notes": ["r²SCAN can give V, Cr or Mn moments that are too large, or that the real metal lacks, and may then make it far too soft. In one test, on ten metals in which a third or more of the atoms were of those elements and had at least 1 μB, three bulk moduli were 24 to 43% below the measured ones, and the rest within 18%.", "The remaining notes are on the crystal's structure and ground state.", "r²SCAN can give a metal moments that are too large, or that the real one lacks, and can choose the wrong order."], "structure": {"cell": {"a": 6.272, "b": 3.529, "c": 7.395}, "sites": [["Nb", "4c", 0.0303, 0.25, 0.1733], ["Cr", "4c", 0.1429, 0.25, 0.5619], ["P", "4c", 0.2693, 0.25, 0.8702]], "relaxed_in": "r²SCAN", "starting_structure": "a calculated one from the Materials Project"}, "values": {"log_moment_slope_with_log_volume": 2.05, "hydrostatic_bulk_modulus_GPa": 211}, "ground_state": {"method": "r²SCAN", "program": "dft", "energy_above_hull_meV_per_atom": 0, "magnetic_order": "ferromagnetic"}, "notes_on_the_results": {"notes": ["With 2% less and more volume (steps of 0.02 in ln V), and the shape and atoms relaxed, in the same magnetic order, the pressure changes by +4.44 and −4.01 GPa, which is a bulk modulus of 211 GPa. Each 1% of volume changes a by 0.33%, b by 0.31% and c by 0.36%.", "The integral of the spin density's size, which is 0.76 μB per atom, changes by −3.91% when squeezed and by +4.28% when stretched, so d ln m/d ln V is 2.05. The net moment changes by −0.036 and +0.036 μB per formula unit."]}, "run_times": {"this_property": ["r²SCAN relaxation in a fixed cell, 6 runs (12 atoms, 540 k-points, spin-polarised): from 15 s (1 step) to 44 s (4 steps) on 16 vCPUs, summing to 2.8 min."]}}